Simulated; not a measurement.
{"formula": "Y3Sc2Mg3", "space_group": "Immm", "property": "orbital make-up of the electronic states", "method": {"name": "r²SCAN, with Löwdin's projections of the states", "program": "our DFT code", "known_error": "In our tests on 61 crystals, our DFT code and VASP agreed within 0.05 eV on a centre and 1 point on a share nine times in ten, but another choice of orbitals often changes a share by 10 to 60% of itself, and typically moves a centre by 0.1 eV, or by 0.3 for an early metal's d and 0.7 for a metal's p."}, "notes": ["Our DFT code projects the states on free atoms' orbitals, made orthogonal by Löwdin's method, and our own script averages over energy, so counts and shares are approximate.", "A shell's centre is the mean energy of the middle 80% of its filled states, over all its element's atoms, and its marks are the means around their 10% and 90% points. Its count includes its share of the bonds, so a formally empty shell has one too.", "Energies are from the Fermi level, and states are counted down to −17 eV. A shell may have gaps between its marks, so its centre is a mean and needn't be a level. Weight in a distant band can pull a mark far out, and the centre too.", "Densities of states are of both spins, and are converged to about 5%, except beside narrow peaks and in dips. Those at the Fermi level are averaged over about 0.1 eV, so beside a steep edge they take in its tail.", "The rest of the states lies in shells that aren't named, such as most elements' outer s, or in no orbital, as between the atoms. Most metals' empty p shells aren't projected on, so their neighbours' counts and shares take in part of that weight.", "The d shells of Y and Sc are wide enough to take in part of the neighbours' states, so their weight in the filled states and at the Fermi level can be too high."], "caution": "The crystal's structure or ground state is in some doubt; see the notes after the results.", "values": {"filled_shells": {"Y 4d": {"electrons_per_atom": 2.4, "centre_eV": -1.03, "lower_mark_eV": -2.7, "upper_mark_eV": -0.2}, "Sc 3d": {"electrons_per_atom": 1.8, "centre_eV": -0.73, "lower_mark_eV": -2.0, "upper_mark_eV": -0.1}}, "states_at_the_fermi_level_per_eV_per_atom": 1.13, "mean_states_per_eV_per_atom_in_ranges_from_the_fermi_level": {"−1.5 to 0 eV": 0.94, "−0.3 to 0 eV": 1.29, "0 to 0.3 eV": 1.01, "0 to 1.5 eV": 0.98}, "shares_at_the_fermi_level_percent": {"Y 4d": 49, "Sc 3d": 28, "the rest": 23}, "states_at_the_fermi_level_per_eV_per_atom_of_its_element": {"Y 4d": 1.48, "Sc 3d": 1.26}}, "structure": {"cell": {"a": 3.698, "b": 5.369, "c": 21.814}, "sites": [["Y", "2a", 0, 0, 0], ["Y", "4j", 0.5, 0, 0.3715], ["Sc", "4i", 0, 0, 0.2371], ["Mg", "2c", 0.5, 0.5, 0], ["Mg", "4j", 0.5, 0, 0.1233]], "relaxed_in": "r²SCAN", "starting_structure": "a calculated one from the Alexandria database"}, "ground_state": {"method": "r²SCAN", "program": "our DFT code", "energy_above_hull_meV_per_atom": 36, "magnetic_order": "ferrimagnetic", "kind_of_order_is_decided_in_this_method": false}, "notes_on_the_results": {"notes": ["Within 1.5 eV of the Fermi level the density of states, per eV and atom and averaged over about 0.1 eV, is highest (1.60) at the upper end of that range. Within 1.5 eV of the Fermi level it is lowest (0.47) at the lower end of that range.", "The remaining notes are on the crystal's structure and ground state.", "The magnetic order is undecided, since the lowest states are too close to rank with confidence. DFT often gives a metal weak moments that the real one lacks, so this one's may not be real."]}, "run_times": {"this_property": ["Our DFT code, r²SCAN single point with density of states (16 atoms, 6×6×6 k-mesh, 11×11×11 k-mesh for the density of states, spin-polarised): 17 min on 16 vCPUs (AMD EPYC)."]}}